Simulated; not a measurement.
{"formula": "Cs2MnVS4", "space_group": "Fddd", "property": "barrier to an ion's migration", "of": {"ion": "Cs", "charge": 1, "mechanism": "vacancy", "path": "the easiest"}, "method": {"name": "HSE06 in a supercell, on paths from nudged elastic bands in the learned potential PET-OMat", "program": "The DFT code, with UPET 0.3.1 and ASE 3.30 for the paths", "known_error": "In our tests on 21 barriers of charged defects in insulators, nearly all of them vacancies, HSE06 missed the measured one by 0.16 eV on average and was too low in 17, where r²SCAN missed by 0.13 eV; none of those tests was on a magnet."}, "notes": ["The barrier is the least energy, above the lowest form of one isolated vacancy, at which the hops that were found join into an endless path. The energy to make the vacancy, its binding to other defects, and zero-point motion are left out.", "The supercell has 64 atoms and repeats every 11.3 Å, with the crystal's lattice held. The vacancy is made by removing Cs⁺, against a uniform background charge, so no polaron goes with it. The lattice is r²SCAN+rVV10's, and HSE06's own could give another barrier. Nothing is added to HSE06 for the dispersion forces that the ground state's method has. The potential has no notion of charge, so its own energies may be those of another charge.", "The potential's own figures and the size corrections come from structures that the learned potential PET-OMat relaxed and DFT didn't. The potential was trained on PBE, and has no notion of charge.", "Each energy has its own size correction, for the strain between the defect and its periodic copies, which the potential finds in a cell of 320 atoms.", "HSE06 samples the supercell's whole zone with a mesh of 4 k-points.", "The limiting hop is that of DFT's path, and needn't be the one that sets the potential's own barrier.", "The search follows a limited number of forms and hops, and can miss a lower path.", "Fixed settings of the search for hops, unless a run says otherwise: BFGS relaxes the defect's forms to 0.015 eV/Å or for 150 steps, whichever comes first. Each hop is first relaxed halfway along, in up to 5 of the roomiest ways past the atoms in between. Only hops that may bear on a barrier, and a few more, get a band, by one of those ways. Another way gets one only if its middle lies below that band's top, so a lower way can be missed. A band starts with 5 to 9 images between its ends, and has springs of 1 eV/Å² and the improved tangent. FIRE moves it to 0.3 eV/Å or for 25 steps, and then, with its top image climbing and looser limits for the others, to 0.04 eV/Å or for 80 steps. A band that passes a resting place is split there. A top image that hasn't settled is then moved on its own, by BFGS. A hop is given up if its ends relax to other places, if over 0.12 eV/Å is left on its top image, or if an atom jumps over 2.2 Å between images. In a larger cell BFGS relaxes each form and saddle to 0.01 eV/Å or for 110 steps, with a saddle kept from moving along its unstable mode, or along its band if none is found. It counts as lost there if its fastest atom's distance to one of its 4 nearest neighbours changes by over 0.3 Å. Any band still running 120 minutes into the search is stopped, and so is any relaxation at 180 minutes.", "Fixed settings of the denser bands in PET-OMat: up to 12 hops that still have no saddle, and may decide the easiest path or the barrier that was asked for, get such bands from two starts, and keep the lower. Those have 7 to 35 images between their ends, whatever number the run has set, and springs of 5 eV/Å². FIRE moves them whole for up to 250 steps, and only then do their top images climb, by BFGS. They are given up 220 minutes into the search, and in this potential the search's other two limits on time are 180 minutes longer than usual.", "Fixed settings of DFT's correction of a hop: it takes up to 10 quasi-Newton steps, which start from the potential's force constants and move no atom over 0.2 Å. They end once the next is predicted to change the energy by under 0.02 eV, or 0.06 after the last that is allowed, and that change is added. A saddle whose first forces reach 0.15 eV/Å (rms) is also tested by a step off it, if any step is left. HSE06 takes its own such steps after the semilocal functional's, from that one's geometry and force constants wherever it has settled the cell.", "The remaining notes are on the crystal's structure and ground state.", "Without a U, the gap in r²SCAN+rVV10 of a compound with moments on an open d shell can be several times too narrow.", "r²SCAN+rVV10 can choose the wrong magnetic order, or give one to a crystal that really has none."], "caution": "Some of these results are doubtful; see the notes after them.", "structure": {"origin_choice": 2, "cell": {"a": 5.639, "b": 13.944, "c": 24.38}, "sites": [["Cs", "16g", -0.375, 0.125, 0.3022], ["Mn", "8a", 0.125, 0.125, 0.125], ["V", "8b", 0.125, 0.125, 0.625], ["S", "32h", 0.1026, 0.2829, 0.9265]], "relaxed_in": "r²SCAN+rVV10", "starting_structure": "a calculated one from the Alexandria database"}, "values": {"barrier_eV": 0.53, "path_crosses_the_crystal": "along [1 −1 0]", "hops_calculated_in_DFT": [{"between": "the plain vacancy and the plain vacancy", "length_Å": 4.54, "saddle_above_the_lowest_form_eV": 0.51}, {"between": "the plain vacancy and the plain vacancy", "length_Å": 4.54, "saddle_above_the_lowest_form_eV": 0.52}, {"between": "the plain vacancy and the plain vacancy", "length_Å": 4.54, "saddle_above_the_lowest_form_eV": 0.53}, {"between": "the plain vacancy and the plain vacancy", "length_Å": 4.54, "saddle_above_the_lowest_form_eV": 0.54}], "neighbours_of_the_moving_ion": {"at_the_limiting_saddle": "4 S at 3.19 to 3.54 Å and 2 V at 3.79 Å", "nearest_other_atom_there": "S at 3.90 Å", "nearest_S_there_had_they_not_moved": "2.71 to 3.57 Å", "nearest_S_when_it_is_on_its_lattice_site": "8 at 3.52 to 3.75 Å"}, "size_correction_in_the_barrier_eV": -0.01, "by_the_learned_potential_alone": {"barrier_eV": 0.46, "energies_along_the_limiting_hop_without_size_correction_eV": [0.0, 0.07, 0.22, 0.39, 0.46, 0.39, 0.22, 0.07, 0.0], "limiting_hop_bows_by_Å": 0.0}}, "ground_state": {"method": "r²SCAN+rVV10", "program": "dft", "energy_above_hull_meV_per_atom": 16, "magnetic_order": "ferrimagnetic", "kind_of_order_is_decided_in_this_method": false}, "notes_on_the_results": {"notes": ["As the potential relaxes it, without DFT, the vacancy is lowest on a single site. It is as low on a single site. In HSE06, with the potential's correction for the cell's size, the plain vacancy is the lowest, and the plain vacancy is as low.", "For comparison, r²SCAN+rVV10 by the DFT code puts the limiting saddle 0.58 eV above the same form of the vacancy, with the same correction for the cell's size, where HSE06 has 0.53. r²SCAN+rVV10's forces were already small for the vacancy and the saddle, which it left as the potential had relaxed them.", "The supercell's net moment is 32.0 μB with the vacancy at rest, and 32.0 at the saddle. Each was started from one pattern of spins, and other states of the spins or orbitals, which weren't searched, could shift the barrier.", "On the vacancy as the potential had relaxed it, HSE06 found forces of 0.18 eV/Å (rms), and took 1 step, which moved atoms by up to 0.05 Å. On the saddle as the potential had relaxed it, HSE06 found forces of 0.17 eV/Å (rms), and took 1 step, which moved atoms by up to 0.06 Å.", "Of 12 candidate hops, the potential has a finished band for 9. With no correction for the cell's size, it has the limiting hop's top at 0.46 eV. The lowest hops that this calculation left to the potential are one from the plain vacancy to the plain vacancy, of 4.53 Å in the ac plane, with its top at 0.75 eV; another from the plain vacancy to the plain vacancy, of 4.53 Å in the ac plane, at 0.75 eV; one from the plain vacancy to the plain vacancy, of 6.04 Å, at 1.11 eV. Those with no finished band include one from the plain vacancy to the plain vacancy, of 5.64 Å along a, whose roughly relaxed middle lies at 1.22 eV.", "HSE06's barrier was sought only for the easiest path. In the semilocal functional, the easiest path takes 0.58 eV, and joining hops into one network in all three directions takes 0.74 eV, by a calculation that rests partly on structures which only the potential relaxed.", "To the potential this lattice is squeezed, with a mean pressure of 1.0 GPa, which can shift its own values. PET-OMat takes no spins as input, and learned mostly from parallel ones.", "In the supercell the potential has 0.45 eV for the saddle that limits its own easiest path, and on the same structures, with no atom moved, a second potential, MACE-MPA-0, has 0.37 eV.", "The remaining notes are on the crystal's structure and ground state.", "The crystal's relaxation moved far from the starting structure.", "The magnetic order is undecided, since the lowest states are too close to rank with confidence."]}, "run_times": {"this_property": ["PBEsol+U single point, 2 runs (32 atoms, 4 k-points, spin-polarised): 30 to 36 s each on 4 vCPUs (Intel Xeon).", "PBEsol+U search for the lowest filling of the orbitals (32 atoms, 4 k-points, spin-polarised, light settings): 6.8 min on 4 vCPUs (Intel Xeon).", "HSE06 single point, 2 runs (32 atoms, 4 k-points, spin-polarised): 94 s to 2.9 min each on 16 vCPUs (Intel Xeon).", "HSE06 single point, 16 runs (63 atoms, 4 k-points, spin-polarised, charged cell): 5.7 to 11 min each on 32 vCPUs (Intel Xeon), summing to 2.0 h.", "r²SCAN+rVV10 single point, 9 runs (4 k-points, spin-polarised): from 7 s (32 atoms) to 72 s (63 atoms, charged cell) on 16 vCPUs, summing to 7.1 min.", "The learned potential PET-OMat, relaxations and nudged elastic bands for a vacancy's hops, then single points of the smaller cell in MACE-MPA-0 (63 atoms, at least 9 paths, minima and saddles relaxed again with 319 atoms): 5.5 min on 16 vCPUs (AMD EPYC).", "The learned potential PET-OMat, finite-difference Hessian to precondition DFT's steps, 6 runs (63 atoms): 24 to 34 s each on 4 vCPUs, summing to 2.8 min.", "Together these used 69 vCPU-hours."]}}